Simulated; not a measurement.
{"property": "adsorption energy", "adsorbate": "Al(acac)3", "adsorbate_name": "tris(acetylacetonato)aluminium", "adsorbate_formula": "C15H21AlO6", "surface": "α-cristobalite SiO₂(101) with 4.9 single silanols per nm²", "series": ["Adsorption of compounds of Al on α-cristobalite SiO₂(101) with 4.9 single silanols per nm², changing the ligands", "Adsorption of the compounds M(acac)3 on α-cristobalite SiO₂(101) with 4.9 single silanols per nm², changing the central atom M", "Adsorption of Al(acac)3 on the metals, nitrides and oxides that meet in selective deposition, changing the surface"], "definition": "The energy of the slab with one adsorbate, less those of the relaxed clean slab and the free adsorbate, so that a negative one means binding. It has no zero-point, thermal or spin–orbit term.", "method": "Plane-wave PAW DFT, with a dipole correction and Gaussian smearing of 0.01 eV, extrapolated to none. r²SCAN+rVV10 relaxed the slabs at a cutoff of 570 eV with the Γ point. rev-vdW-DF2, RPBE-D3, HSE06-D3 and ωB97M-V are self-consistent single points on those structures, at 510 eV (570 for ωB97M-V). D3 is the dftd3 library's, with zero damping for RPBE and Becke–Johnson damping for HSE06. The free adsorbate is in a box, at Γ, relaxed from a conformer that the learned potential OrbMol chose. The DFT code's cutoffs are the middle of a smooth edge, and its single points have its search for lower electronic states. The slab's runs have no spin, and that with the adsorbate was tested for a magnetic state.", "slab": "The slab was cut from the bulk crystal, with two sheets of tetrahedra. Its lowest layers are held at the bulk's places, and their cut bonds are capped with H. Its top was annealed with the learned potential PET-MAD-S 1.6, and r²SCAN+rVV10 then chose among several forms. Its cell has 64 O, 32 Si and 16 H, and one adsorbate on one side, which is 0.61 per nm².", "search": "The learned potential PET-MAD with D3 and another learned potential proposed poses from 240 starts and 56 further moves. DFT took a few steps in 10 trials, and went on to relax 4. The search was for the whole molecule, and didn't look for its reactions, whose products may lie much lower. Starts were put in contact, so a barrier may lie between the gas and a structure here.", "known_errors": "Against 14 measured energies of small molecules on hydroxylated silica, r²SCAN+rVV10 failed our check. It missed them by 0.51 eV on average (95% of their mean), mostly binding too strongly, and changes between like cases by 0.30 eV (326%). The other methods' errors in the energies were 83% in rev-vdW-DF2, 78% in RPBE-D3, 101% in HSE06-D3 and 93% in ωB97M-V. All but one of those cases set a powder against the best site of a small patch of glass, which has deep hollows and strained Si. They leave out additions across a Si–O bond, by a rule made after the first results. On quartz, the one crystal, r²SCAN+rVV10's error was 5%. None of those adsorbates had Al. In 76 adsorptions of molecules on silicon and, less often, its oxide and nitride, mostly weak ones, the mean differences from our values corrected to CCSD(T) were 8% (0.05 eV) for r²SCAN+rVV10, 10% for rev-vdW-DF2, 12% for ωB97M-V, 15% for RPBE-D3 and 17% for HSE06-D3. In 70 random cases, two searches that were at least as thorough as this one differed by over 0.05 eV in five (by up to 1.2 eV, or about 50%), and in a sixth only one of them found a minimum with the molecule whole. So a lower structure is missed in a few per cent or more. In 25 cases, 1.3 to 2 times the area moved the energy by 0.02 eV on average (1%), and 0.19 at most. In 27 cases on nine crystalline faces, a slab half as thick again moved it by 0.01 eV on average (1%) and 0.08 at most, but on rutile TiO₂(110) the thickness moved it by up to 0.3 eV (12%).", "adsorption_energy_eV": {"r²SCAN+rVV10": -1.49, "rev-vdW-DF2": -1.3, "RPBE-D3": -1.27, "HSE06-D3": -1.5, "ωB97M-V": -1.53}, "agreement": "The 5 functionals agree on the sign. They span 0.26 eV, or 17% of r²SCAN+rVV10's value.", "log10_of_the_desorption_rate_per_s": {"about": "Only an estimate, which takes the binding energy for the barrier. Its prefactor of 1e16 per second is assumed, and could be off by two or three powers of ten. Each 0.1 eV of error in the energy is about another, and r²SCAN+rVV10 mostly binds too strongly, so the true rate is probably higher, and may lie outside the range. A reaction may come first.", "150 °C": {"r²SCAN+rVV10": -2, "range_over_the_functionals": [-2, 1]}, "300 °C": {"r²SCAN+rVV10": 3, "range_over_the_functionals": [3, 5]}}, "in_r²SCAN+rVV10": {"geometry": {"about": "A bond here is a distance within 0.4 Å of the sum of two covalent radii, or 0.3 Å with H.", "binding": "No atom of it is within bonding distance of the surface. It accepts 2 hydrogen bonds.", "hydrogen_bonds_ang": [{"surface O–H···O": 1.75}, {"surface O–H···O": 1.86}], "height_of_its_lowest_C_over_the_outermost_O_ang": 0.91, "its_most_changed_bonds_free_and_adsorbed_ang": {"Al–O": [[1.884, 1.911], [1.879, 1.858], [1.879, 1.899], [1.884, 1.876]], "C–O": [[1.27, 1.29], [1.27, 1.29], [1.27, 1.279], [1.27, 1.273]], "C–C": [[1.499, 1.489], [1.499, 1.489], [1.499, 1.49], [1.399, 1.39]]}, "largest_move_in_the_slab_but_for_H_ang": {"O": 0.36}, "shortest_distance_to_its_periodic_images_ang": 4.62}, "parts_of_the_energy_eV": {"straining_the_slab": 0.31, "straining_the_adsorbate": 0.11, "between_its_periodic_images_without_the_slab": -0.02, "joining_the_two_in_those_shapes": -1.89}, "rVV10's_term_within_the_whole_eV": -0.64, "bader_charges_e": {"net_on_the_adsorbate's_atoms": 0.07, "at_its_closest_bonds_before_and_after": {"surface H (which had bonds to 1 O)": [0.62, 0.66], "adsorbate O (which had bonds to 1 C and 1 Al)": [-1.32, -1.34]}}, "dipole_of_the_free_adsorbate_debye": 0.28, "shift_of_the_vacuum_level_on_adsorption_eV": -0.83, "other_relaxed_structures": [{"binding": "No atom of it is within bonding distance of the surface. It accepts 2 hydrogen bonds.", "energy_from_the_same_zero_eV": -1.44}], "structure": {"about": "In Å, from the slab's nearest atom, with z along the outward normal.", "cell_ang": [[12.857, 0.0, 0.0], [-2.052, 12.692, 0.0], [0.0, 0.0, 32.0]], "adsorbate": ["Al 0.85 1.06 2.74", "C 2.97 3.95 0.54", "C 2.16 3.37 1.65", "O 1.72 2.17 1.47", "C 1.94 4.11 2.80", "C 1.26 3.61 3.92", "C 1.04 4.48 5.12", "O 0.80 2.43 4.00", "H 3.91 3.39 0.45", "H 3.21 5.00 0.70", "H 2.45 3.84 -0.41", "H 2.32 5.12 2.84", "H -0.03 4.56 5.31", "H 1.48 3.99 6.00", "H 1.47 5.47 5.01", "C -1.45 -1.66 4.89", "C -1.13 -0.58 3.90", "O 0.03 -0.07 3.99", "C -2.09 -0.17 2.97", "C -1.90 0.90 2.10", "C -3.01 1.36 1.21", "O -0.81 1.56 2.01", "H -1.33 -1.27 5.90", "H -2.45 -2.06 4.77", "H -0.72 -2.47 4.78", "H -3.05 -0.67 2.96", "H -3.89 0.73 1.28", "H -3.27 2.38 1.47", "H -2.64 1.36 0.18", "C 0.75 -2.68 1.00", "C 1.37 -1.53 1.71", "O 0.84 -0.37 1.49", "C 2.45 -1.72 2.56", "C 3.03 -0.66 3.29", "C 4.32 -0.87 4.03", "O 2.54 0.51 3.35", "H 0.62 -2.43 -0.06", "H 1.32 -3.60 1.09", "H -0.26 -2.83 1.40", "H 2.89 -2.70 2.63", "H 4.66 -1.91 3.98", "H 4.19 -0.57 5.07", "H 5.08 -0.22 3.60"], "nearest_atoms_of_the_slab": ["H 0.00 0.00 0.00", "H 2.61 1.04 0.29", "H -3.09 3.62 -0.51", "O 0.30 -1.73 -2.27", "O 2.02 2.17 -2.21", "H -0.45 3.03 0.00", "O -0.45 0.38 -0.79", "O 4.61 2.28 -1.78", "O -3.37 1.49 -2.34", "O 0.82 5.44 -1.75", "O -4.00 3.62 -0.84", "H 3.28 -1.94 -0.57", "O 4.96 6.63 -0.71", "O -0.83 -4.09 -1.77", "O 3.11 0.55 -0.39", "Si 0.19 -3.28 -2.73", "O 3.44 -2.88 -0.73", "O 3.32 5.63 -2.52", "Si 3.32 1.29 -1.82", "O 1.67 -3.89 -2.55", "O -0.85 3.83 -0.36", "Si -0.53 -0.34 -2.23", "Si -0.46 4.45 -1.81", "Si -4.21 2.87 -2.29", "Si -3.51 -0.07 -2.75", "Si 1.85 6.25 -2.71", "H 5.84 6.89 -0.40", "O -4.53 -0.83 -1.75"]}}, "orbital_levels_from_the_vacuum_eV": {"about": "A thin slab's edges differ from a thick crystal's, and may be those of either face. An empty level within 1.2 eV of the vacuum is left out.", "r²SCAN+rVV10": {"clean_slab_over_the_whole_zone": {"highest_filled": -8.31, "lowest_empty": -1.59}, "free_adsorbate": {"highest_filled": -5.53, "lowest_empty": -1.93}, "with_the_adsorbate_on_the_mesh": {"highest_filled": -5.81, "lowest_empty": -2.25, "shares_of_those_on_the_adsorbate": [0.99, 0.98]}}, "HSE06": {"clean_slab_over_the_whole_zone": {"highest_filled": -9.17, "lowest_empty": -1.4}, "free_adsorbate": {"highest_filled": -6.01, "lowest_empty": -1.59}, "with_the_adsorbate_on_the_mesh": {"highest_filled": -6.28, "lowest_empty": -1.89, "shares_of_those_on_the_adsorbate": [0.99, 0.98]}}}, "runs_below": "They are those on the slab with its adsorbate, and any that ran out of memory. The references' had like inputs, and are left out with their warnings. The first steps were stopped after six on purpose, which the DFT code can call a failure.", "run_times": ["relaxations with a learned potential, and not DFT (155 atoms): 77 s on one shared H100.", "search for poses with the learned potential PET-MAD-S 1.6.0 and D3 (155 atoms): 4,171 s on 16 vCPUs (AMD EPYC).", "r²SCAN+rVV10 first steps from several poses in the DFT code, 3 runs (155 atoms): 236 to 660 s each on 8 vCPUs (AMD EPYC).", "r²SCAN+rVV10 relaxation, 4 runs (155 atoms): 55 to 330 s each on 8 vCPUs (AMD EPYC).", "run in the DFT code that needed more memory, 2 runs: 118 to 184 s each on 8 vCPUs (AMD EPYC).", "r²SCAN+rVV10 single point, 2 runs (155 atoms): 94 to 130 s each on 16 vCPUs (AMD EPYC).", "rev-vdW-DF2 and RPBE single points (155 atoms): 60 s on 8 vCPUs (AMD EPYC).", "HSE06 single point (155 atoms): 21 s on one H200.", "ωB97M-V single point (155 atoms): 26 s on one H200."]}